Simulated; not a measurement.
{"formula": "Mn4Al3", "space_group": "C2/m", "property": "electric field gradients and quadrupole couplings", "method": {"name": "r²SCAN", "program": "dft", "known_error": "In our tests on 74 crystals, none a known magnet or with a U, 83 quadrupole couplings lay typically 10% from the measured ones, but small ones can be far off, and in four salts with nearly degenerate d orbitals Fe's Mössbauer splittings were mostly 1.6 to 3 times too large."}, "notes": ["The gradients are for atoms at rest. Vzz is the tensor's principal value of largest size. A coupling is the size of eQVzz/h, for the isotope's tabulated quadrupole moment Q (Stone, IAEA, INDC(NDS)-0833, 2021). A site's number counts its element's sites in the structure's order.", "The gradients are those of the magnetic state, whose order, uneven filling of the orbitals or slight distortion can give a site a gradient or an asymmetry that the structure's symmetry forbids. Where it makes a site's atoms differ, the largest is given. An NQR line leaves out the hyperfine field of that order, which would split it.", "The remaining notes are on the crystal's structure and ground state.", "r²SCAN can give a metal moments that are too large, or that the real one lacks, and can choose the wrong order.", "r²SCAN's large moments on Mn made several metals' volumes over 5% too large in our tests."], "caution": "Some of these results are doubtful; see the notes after them.", "structure": {"cell": {"a": 18.981, "b": 3.792, "c": 2.825, "beta": 96.34}, "sites": [["Mn", "4i", 0.1417, 0, 0.1849], ["Mn", "4i", 0.4297, 0, 0.4203], ["Al", "2a", 0, 0, 0], ["Al", "4i", 0.2884, 0, 0.2675]], "relaxed_in": "r²SCAN", "starting_structure": "a calculated one from the Alexandria database"}, "values": {"sites": {"Mn1": {"Vzz_1e21_V_per_m2": -0.89, "asymmetry": 0.85, "isotope": "55Mn", "quadrupole_coupling_size_MHz": 7.09, "highest_NQR_line_MHz": 1.92}, "Mn2": {"Vzz_1e21_V_per_m2": 1.15, "asymmetry": 0.67, "isotope": "55Mn", "quadrupole_coupling_size_MHz": 9.19, "highest_NQR_line_MHz": 2.57}, "Al1": {"Vzz_1e21_V_per_m2": 1.69, "asymmetry": 0.47, "Vzz_axis": "at 68° to its shortest bond (to Mn)", "isotope": "27Al", "quadrupole_coupling_size_MHz": 5.99, "highest_NQR_line_MHz": 1.73}, "Al2": {"Vzz_1e21_V_per_m2": -1.64, "asymmetry": 0.9, "Vzz_axis": "along a (towards a neighbouring Mn)", "isotope": "27Al", "quadrupole_coupling_size_MHz": 5.81, "highest_NQR_line_MHz": 1.56}}}, "ground_state": {"method": "r²SCAN", "program": "dft", "energy_above_hull_meV_per_atom": 112, "magnetic_order": "antiferromagnetic"}, "notes_on_the_results": {"notes": ["By Löwdin's projections, Al1's p orbital along the axis of Vzz holds 0.82 electrons, and the two across it 1.01 each on average; Al2's p orbital along the axis of Vzz holds 0.96 electrons, and the two across it 0.78 each on average. These counts move charge from anions to cations, so they compare only between sites with like neighbours, and to about 0.03 electron. In our tests an imbalance of under 0.2 electron followed the gradient poorly.", "At Mn1 and Mn2, a coarser mesh of k-points may change the gradient by up to a quarter, or by 0.04 × 10²¹ V/m² where it is small.", "Where the asymmetry is near 1, Vzz's sign and axis say little.", "The remaining notes are on the crystal's structure and ground state.", "The crystal's relaxation began in space group I4/mmm with 7 atoms in the primitive cell, and didn't keep that symmetry."]}, "run_times": {"this_property": ["r²SCAN single point with electric field gradients, 2 runs (14 atoms, spin-polarised): 41 s (480 k-points) and 81 s (1,080 k-points) on 16 vCPUs (AMD EPYC).", "r²SCAN single point (14 atoms, 480 k-points, spin-polarised): 58 s on 16 vCPUs (AMD EPYC).", "Together these used 48 vCPU-minutes."]}}